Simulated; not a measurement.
{"formula": "Ra2SrRuO6", "space_group": "Fm-3m", "property": "optical response and colour of a metal", "method": {"name": "r²SCAN", "program": "dft", "known_error": "In our tests on 21 metals, its reflectance near 633 nm missed the measured one by 4 percentage points in the median, but by 19 to 28 in copper, TiN and AuAl₂, and in an earlier test by 38 in VN."}, "notes": ["The spectrum is that of independent particles, without local fields or spin–orbit coupling. The free electrons' damping isn't calculated, but taken as 0.1 eV. The transitions between bands are smeared by 0.1 eV, and their lifetimes, which would smooth peaks and dips, are left out.", "A reflectance is a flat surface's at normal incidence, and the colour is that of its mirror reflection in daylight. They and ε are means over polarisations. The film is free-standing and has that mean ε, and the sunlight is AM1.5G. The sphere is far smaller than the wavelength, and a value for a range is a mean over photon energy.", "These are the figures of the magnetic order that is given, and can change much with that order. The plasma energy and colour can be far off if the moments are false. Its magnetic order, with its orbitals, has less symmetry than the structure, and so adds to any difference between polarisations. Domains, or warmth, would average that part out.", "The lowest plasmon is taken as the first energy at which ε₁ rises through zero with an ε₂ under 2, or under 5 if that zero is sharp. The strongest peak of energy loss can lie far higher.", "The remaining notes are on the crystal's structure and ground state.", "Nearly all the compounds of Ra from which the hull is built are copies of like elements' compounds, so a missing competing phase is likelier than usual.", "Without a U, r²SCAN can turn an insulating oxide or halide with moments into a metal.", "The magnetic orders were compared without spin–orbit coupling, which is strong on Ru, and can change which is lowest.", "r²SCAN can give a metal moments that are too large, or that the real one lacks, and can choose the wrong order."], "caution": "The crystal's structure or ground state is in some doubt; see the notes after the results.", "structure": {"cell": {"a": 8.627}, "sites": [["Ra", "8c", 0.25, 0.25, 0.25], ["Sr", "4a", 0, 0, 0], ["Ru", "4b", 0.5, 0.5, 0.5], ["O", "24e", 0.2778, 0, 0]], "relaxed_in": "r²SCAN", "starting_structure": "a guess, made by putting other elements into another crystal's structure, with its cell estimated from like compounds, by learned potentials and a fit to DFT's volumes"}, "values": {"unscreened_plasma_energy_of_free_electrons_eV": 0.72, "polarisation_of_plasmon_and_onset": "in the direction in which the crystal conducts best", "lowest_plasmon_eV": 0.7, "interband_onset_eV": null, "width_of_clear_window_above_plasmon_eV": 0.37, "reflectance_percent": {"450 nm": 25, "550 nm": 23, "633 nm": 21, "650 nm": 21}, "permittivity_at_633_nm": {"ε1": 6.1, "ε2": 3.0}, "interband_ε2": {"0.5 eV": 0.56, "0.75 eV": 0.06, "1 eV": 1.2, "1.25 eV": 5.6, "1.5 eV": 2.4, "2 eV": 3.2, "3 eV": 6.0, "5 eV": 0.04}, "colour_CIELAB": {"L*": 54, "a*": 0, "b*": -4, "C*": 4}, "sunlight_absorbed_by_an_opaque_piece_percent": 78, "daylight_through_a_10_nm_film_percent": 67, "width_of_hyperbolic_range_eV": null, "absorption_of_a_small_sphere_in_water_um2_per_um3": {"400 to 700 nm": 13, "700 to 1350 nm": 4.4}, "mean_interband_ε2_from_800_to_2500_nm": 1.9}, "ground_state": {"method": "r²SCAN", "program": "dft", "energy_above_hull_meV_per_atom": 0, "magnetic_order": "antiferromagnetic"}, "notes_on_the_results": {"notes": ["The free electrons' plasma energy is 0.72 eV (0.9 at 45° from b, 0.9 at 35° from a and 0.1 at 55° from c). The plasmon is given for light polarised in the direction in which the crystal conducts best. With the transitions between bands, the lowest plasmon lies at 0.70 eV, where that polarisation's ε₁ rises through zero and ε₂, with the free electrons' part, is 0.23.", "Up to 8 eV, the mean ε₂ of the transitions between bands has local peaks of 5.4 at 1.3 eV, 6.4 at 2.9 eV, 0.97 at 3.9 eV and 5.5 at 5.9 eV. For light polarised in the direction in which the crystal conducts best, the ε₂ of the transitions between bands is already over 1 at 0.3 eV, the lowest energy that is looked at, so no onset is given. But it falls under 1 higher up. Counting only energies below 5 eV, it stays there longest from 4.01 eV, and that stretch ends at 5.43 eV. It stays under 1 from the plasmon up to 1.08 eV, which is a clear window of 0.37 eV.", "At 633 nm, depending on the polarisation, the reflectance runs from 19 to 22%, a contrast of 3 points.", "Between 0.5 and 5 eV, a small sphere of it in water absorbs with its most prominent peak at 0.59 eV, where its cross-section for each volume is 75 μm² per μm³ and ε is −3.7 + 0.53i for the polarisation that absorbs most. The sphere's plasmon needs ε₁ near −3.5 and a small ε₂.", "From 0.3 eV, the lowest energy that is looked at, to 0.69 eV the crystal is hyperbolic: ε₁ is negative for one polarisation and positive for another, and in both larger in size than ε₂. The loss matters least at 0.56 eV, where ε is −5.0 + 0.70i at 37° from c and 8.1 + 0.01i at 55° from c. Its upper end is set by the negative ε₁, and just beyond it ε is −0.08 + 0.24i at 37° from a.", "The order of its spins splits polarisations that the structure makes alike, so its contrast between polarisations and any hyperbolic range may owe something to that order, and aren't given as values.", "The remaining notes are on the crystal's structure and ground state.", "The Ru ions lie on a symmetry axis and, by a rough count from the net moment, may have their d level partly filled. Uniform strains that split it led to no clearly lower state, but no run started from a Jahn–Teller distortion that alternates from ion to ion. So r²SCAN could have missed a gap that needs such a distortion, or an order of the orbitals or charges.", "In its magnetic order, a distortion strains the crystal by up to 0.5% and shifts atoms by up to 0.02 Å, which is averaged out in the structure that is given."]}, "run_times": {"this_property": ["r²SCAN single point with independent-particle optics (20 atoms, 256 k-points, 136 empty bands, k·p interpolation between the k-points, spin-polarised): 2.0 h on 16 vCPUs (Intel Xeon)."]}}